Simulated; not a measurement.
{"step": "Ni(EtCp)* → Ni(cyclo[C(CHCH3)CHCHCHCH])* + H*", "abbreviations": {"EtCp": "ethylcyclopentadienyl, C7H9"}, "face": "NiAl(100)", "about": "Part of a network of reactions for the thermal atomic layer deposition of NiAl on itself. The slab was cut from the crystal at rev-vdW-DF2's lattice (a = 2.881 Å), and is 8.6 Å thick, with its lowest 57% of atoms held and Al outermost. In rev-vdW-DF2 its surface energy is 26% above that of the lowest face that was tried, (110), at chemical potentials midway between those of the film's equilibria with its two neighbouring solids. In rev-vdW-DF2's tests of this slab with Cl, CO and an adatom, a finer k-mesh than the energies' moved an energy of adsorption by up to 0.02 eV (1.4%), a wider cell (where the site was the same) by 0.007 eV (0.4%), and more held layers by 0.03 eV (1.9%), where the percentages are of those energies' mean size.", "method": "Plane-wave PAW DFT in our DFT code. rev-vdW-DF2 made the structures and vibrations, from starts that learned potentials proposed, and r²SCAN+rVV10, optB88-vdW and RPBE are single points on those structures. optB88-vdW is close kin to rev-vdW-DF2, so their agreement shows little, and RPBE has no dispersion, so it binds large fragments too weakly. A star marks what is adsorbed. Each fragment is alone in its cell on a clean face, where a film that grows is crowded and rough. Energies are electronic, with no zero-point energy unless they say so. The slab is Al48Ni36, with its lowest 48 atoms held, in a cell of 1.00 nm² by 27.5 Å, with a dipole correction. Its k-mesh is 2×2 shifted for structures and 3×3 shifted for energies, which are extrapolated from a Gaussian smearing of 0.2 eV. Each energy had a search for lower electronic states. rev-vdW-DF2's also tested for a magnet, and the other methods have spin only where it found one. Wavenumbers are with the slab held still, so by the reduced mass the stretch of a bond to one of its atoms is too low, by up to about half where that atom is much the lighter. Reactants and products are each at their lowest found, and apart, from runs that aren't among those timed here. Atoms count as bonded within 1.22 times the sum of their covalent radii plus 0.1 Å, and hollows of different stacking aren't told apart.", "search": "The learned potential PET-MAD began 18 scans and 40 guesses with the bonds half made, and refined the lowest, which it also tried at 24 other places. Another learned potential climbed from 32 copies of the lowest tops. DFT tried 2 of the lowest paths, and a lower one may exist. Moves between sites and conformers are taken to be faster than the step. One calculator jumped between all these structures, which is the likely cause of any warning on its trajectory's energy.", "known_errors": ["Against 15 barriers of small molecules on Ru, Rh, Ir and NiAl, derived from measurements (three are those of functionals that match molecular beams, one of them RPBE), the mean absolute error was 0.41 eV (46% of the mean size) in rev-vdW-DF2, 0.50 (55%) in r²SCAN+rVV10, 0.35 (39%) in optB88-vdW and 0.16 (18%) in RPBE. On average rev-vdW-DF2 put the 7 from the gas 0.56 eV (77%) too low, the 5 splittings on the surface 0.29 eV (31%) too low and the 3 recombinations 0.28 eV (22%) too high. In rev-vdW-DF2, 29 differences between them of over 0.2 eV (0.87 on average) were 58% off, and 86% had the right sign. So rev-vdW-DF2 missed our pass mark (0.2 eV and 25%, with differences under 50% off and 85% right in sign). RPBE met it. Trends between faces are barely tested. No measured case had a halogen, a precursor or a large ligand, or was on Mo or a silicide.", "In all 26 whole reactions that were checked against tabulated enthalpies (of metal halides, carbonyls and RuO₄), all four methods put the way from the gaseous precursor to the film too far uphill, by a mean 1.6 to 1.9 eV a molecule (47% to 57% of the mean size). Their spread doesn't show this error, and how it's shared among the steps is unknown.", "A random 162 steps were searched again on PET-MAD alone, about three times as hard and from another seed. In rev-vdW-DF2 its top was over 0.1 eV lower (about 14% of a typical barrier) in 24, and that much higher in 11. Only 10 of the lower ones were converged saddles that lead to the products, and those were at most 0.5 eV lower.", "As a test of the program alone, VASP made r²SCAN+rVV10 single points on the same structures for 1099 steps of smaller fragments without spin. Its barriers differed from our DFT code's by a mean 0.004 eV (0.6% of their mean size), and by at most 0.03."], "outcome": "The top is a saddle that was converged on DFT's forces, with a negative curvature along its mode. DFT relaxations from its two sides gave the structures before and after it. Those could stop at 0.05 eV/Å, so either may be a shelf and no true minimum.", "top_above_the_reactants_eV": {"rev-vdW-DF2": 0.77, "r²SCAN+rVV10": 0.95, "optB88-vdW": 0.71, "RPBE": 1.22, "range": "0.51 eV, 56% of their mean size (0.24 eV without RPBE)"}, "reaction_energy_eV": {"rev-vdW-DF2": -0.25, "r²SCAN+rVV10": -0.21, "optB88-vdW": -0.33, "RPBE": 0.21, "range": "0.54 eV, 216% of their mean size (0.12 eV without RPBE)", "signs": "differ, but only by RPBE's"}, "rates": {"about": "By transition-state theory, at kT/h over the highest in free energy of the top and the two sides, with no tunnelling, diffusion or count of equivalent paths. Where two fragments meet, a constant is per site, and is to be multiplied by both coverages. The adsorbate's atoms vibrate harmonically on a rigid slab, with imaginary modes and those under 50 cm⁻¹ raised to that, which understates the entropy of what is loosely bound.", "°C": [200, 300, 400], "forward": {"rev-vdW-DF2_zero_point_change_to_the_top_eV": -0.29, "rev-vdW-DF2_prefactor_over_the_top_at_300_°C_per_s": "4.2e+11", "log10_rate_constant_per_s": {"rev-vdW-DF2": [6.4, 7.3, 8.0], "r²SCAN+rVV10": [4.5, 5.8, 6.7], "optB88-vdW": [7.0, 7.9, 8.5], "RPBE": [1.6, 3.4, 4.7], "range": [5.4, 4.5, 3.8], "range_without_RPBE": [2.5, 2.1, 1.8]}}, "backward": {"rev-vdW-DF2_zero_point_change_to_the_top_eV": -0.07, "rev-vdW-DF2_prefactor_over_the_top_at_300_°C_per_s": "4.5e+12", "log10_rate_constant_per_s": {"rev-vdW-DF2": [2.4, 4.2, 5.5], "r²SCAN+rVV10": [1.0, 3.0, 4.5], "optB88-vdW": [2.2, 4.0, 5.3], "RPBE": [2.6, 4.4, 5.6], "range": [1.6, 1.4, 1.1], "range_without_RPBE": [1.4, 1.2, 1.0]}}}, "in_rev-vdW-DF2": {"apart": {"Ni(EtCp)*": "Ni to 4 Al and 1 Ni", "Ni(cyclo[C(CHCH3)CHCHCHCH])*": "Ni to 4 Al and 1 Ni; C to 1 Al (×3)", "H*": "H to 1 Al"}, "along_the_path": {"before": {"eV_against_the_top_on_the_structures_mesh": -0.63, "parting_C6–H7_Å": 1.12, "bonded": "Ni to 4 Al and 1 Ni; C to 1 Al (×3)"}, "top": {"eV_against_the_top_on_the_structures_mesh": 0.0, "parting_C6–H7_Å": 1.65, "bonded": "Ni to 4 Al and 1 Ni; H to 1 Al; C to 1 Al (×3)"}, "after": {"eV_against_the_top_on_the_structures_mesh": -0.37, "parting_C6–H7_Å": 2.75, "bonded": "Ni to 4 Al and 1 Ni; H to 1 Al; C to 1 Al (×3)"}}, "at_the_top": {"bonds_to_the_slab_Å": {"Ni1–Al(s)": [2.28, 2.29, 2.4, 2.46], "Ni1–Ni(s)": [2.69], "H7–Al(s)": [1.77], "C10–Al(s)": [2.08], "C12–Al(s)": [2.08], "C14–Al(s)": [2.34]}, "own_bonds_Å": {"C2–C6": 1.5, "C6–C9": 1.4, "C9–C10": 1.49, "C10–C12": 1.56, "Ni1–C14": 2.18, "C12–C14": 1.55, "Ni1–C16": 2.0, "C9–C16": 1.44, "C14–C16": 1.46}, "bader_charge_e": -3.54, "bader_charges_e": {"Ni1": -1.42, "C2": 0.03, "C6": -0.03, "C9": -0.05, "C10": -0.57, "C12": -0.58, "C14": -0.37, "C16": -0.16}, "work_function_eV": {"clean": 4.22, "with_it": 3.8}, "d_band_centre_of_the_bonded_atoms_when_clean_eV": -1.98, "largest_move_of_a_slab_atom_Å": 0.19, "wavenumbers_cm-1": "874i 85 116 132 142 151 189 196 202 245 283 318 388 464 469 540 584 599 687 695 726 798 815 832 879 899 948 956 980 996 1004 1059 1123 1139 1170 1191 1243 1283 1314 1350 1405 1421 1482 2836 2873 2918 2936 3006 3006 3020 3036", "structure_Å": "Ni1 0.00 0.00 1.16; C2 0.74 -4.84 3.25; H3 1.34 -5.23 2.39; H4 1.41 -4.87 4.12; H5 -0.08 -5.55 3.42; C6 0.24 -3.46 2.98; H7 -0.74 -3.84 1.71; H8 -0.64 -3.14 3.55; C9 1.11 -2.44 2.58; C10 2.47 -2.61 1.98; H11 3.09 -3.32 2.55; C12 3.10 -1.19 1.90; H13 3.82 -1.04 2.73; C14 1.92 -0.22 2.18; H15 2.17 0.70 2.71; C16 0.80 -1.03 2.68; H17 0.09 -0.68 3.43; Ni(s) -0.17 0.20 -1.52; Al(s) -2.13 -0.25 0.09; Al(s) -0.56 2.13 0.06; Al(s) 1.86 0.58 -0.02; Al(s) 0.16 -1.85 -0.18; Al(s) -1.35 -4.22 0.09; Al(s) 2.53 -3.40 0.06; Al(s) 4.14 -1.03 0.11"}}, "run_times": ["a search for a fragment's poses with the learned potential PET-MAD (101 atoms): 743 s on 16 vCPUs (AMD EPYC).", "a search for a step's saddles with the learned potential PET-MAD (101 atoms): 512 s on 16 vCPUs (Intel Xeon).", "rev-vdW-DF2 search for a saddle and its ends in our DFT code, with the learned potential PET-MAD choosing the steps (101 atoms): 720 s on 16 vCPUs (Intel Xeon).", "rev-vdW-DF2 relaxation of a slab in our DFT code (84 atoms): 53 s on 16 vCPUs (Intel Xeon).", "rev-vdW-DF2 single point on a slab in our DFT code, with a search for lower electronic states, 3 runs (84 to 101 atoms): 37 to 318 s each on 16 vCPUs (AMD EPYC, Intel Xeon).", "r²SCAN+rVV10 single point on a slab in our DFT code, with a search for lower electronic states, 2 runs (84 to 101 atoms): 130 to 141 s each on 16 vCPUs (AMD EPYC).", "optB88-vdW single point on a slab in our DFT code, with a search for lower electronic states, 2 runs (84 to 101 atoms): 73 to 119 s each on 16 vCPUs (Intel Xeon).", "RPBE single point on a slab in our DFT code, with a search for lower electronic states, 2 runs (84 to 101 atoms): 38 to 44 s each on 16 vCPUs (AMD EPYC, Intel Xeon).", "searches for saddles and their ends with a learned potential, and not DFT (101 atoms): 16 s on one shared H100.", "rev-vdW-DF2 force constants of an adsorbate by finite differences in our DFT code, 3 runs (101 atoms): 680 to 1,176 s each on 16 vCPUs (Intel Xeon)."]}